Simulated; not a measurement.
{"material": "amorphous Si₀.₇Mg₀.₃O₁.₀₃N₀.₄₄ on monolayer MoS₂", "family": "amorphous insulators on monolayer channels", "design": {"channel": "MoS2", "host": "Si", "guest": "Mg", "share": 0.3, "nitrogen": 0.3}, "what": "one periodic stack of amorphous Si₀.₇Mg₀.₃O₁.₀₃N₀.₄₄ and monolayer MoS₂, with two interfaces", "formula": "Mg17Mo12H8N26O60S24Si39", "method": "A stack is periodic, with one perfect trigonal prismatic sheet of 12 formula units between the two faces of a film of the insulator. The film was melted and quenched alone by the learned potential PET-MAD, with every mass set to 25 u, and four hydrogens on each face, which extra anions balance (two H₂O in an oxide). Restraints kept it within 21 Å, the anions apart, and each hydrogen on an anion near its face. That potential, with D3's dispersion, laid the sheet on the film and set the stack's height. Then r²SCAN+rVV10 relaxed its atoms for up to about eight steps at Γ, and r²SCAN at one other k-point lined up the sheet and the film's middle by the potentials at their atoms. The insulator's edges are medians over 6 cells of the glass alone, which PET-MAD quenched and r²SCAN relaxed. They are from PBE0 with 1/ε∞ of exact exchange, in one snapshot of PET-MAD's zero-point and 300 K vibrations. The sheet is cut from the 2H crystal, as r²SCAN+rVV10 relaxes that. Its edges are the free sheet's in HSE06, each moved as spin–orbit coupling moves r²SCAN's. The code is our DFT code, but for the crystal, the spin–orbit shifts and the glass's ε∞, which are VASP's.", "check_against_measurements": {"summary": "This method failed its check, against 20 barriers for holes by photoemission on MoS₂ and WS₂ of one or more layers. A change of insulator was 1.31 eV off (root mean square), where 0.5 was allowed and predicting no change gives 1.28. The values were 1.0 eV off, and the worst, one each of TiO₂ and ZnO, 2.5 eV. Three changes of channel on silica were 0.95 eV off, against 0.57. Six conduction edges by internal photoemission were from 0.4 eV too low to 1.4 eV too high. These figures are from before hydrogen was tethered to the anions in the melt. The channel's gap, which the barrier for electrons subtracts, is unchecked, as are the density, the permittivity and the bonds.", "properties": {}}, "caveats": ["The barriers rest on the dipoles of the film's faces, which the potential and the assumed amount of hydrogen set, and the standard errors leave that out. The potential feels no long-range field, and nothing keeps a film unpolarised. So a stack's barriers are for the film's middle, between faces whose own can differ by 2 eV. An insulator that is grown on a sheet may meet it quite differently, and its screening of the sheet's gap isn't included.", "A stack has a gap if r²SCAN gives it over 0.3 eV at its one k-point. The others are averaged in, and the mean is unsound if they are the majority.", "By our own rule, a cell is partly crystallised if its cations' strongest Bragg peak is over half a perfect crystal's. Glassy ones have 0.15 to 0.4 of it, and some lie between.", "The hybrid's gaps of these glasses can miss those of real films by about 2 eV either way. Silica's is 9.9 eV against a measured 8.9 (Afanas'ev and Stesmans, 2000).", "The quick quench leaves defects in some films, such as molecules of water, or silicon with under four anions."], "against_photoemission": "This very pair wasn't compared. In the check's SiO₂ on monolayer MoS₂, the insulator's conduction edge over the channel's valence edge is 1.41 eV above one group's measured value. In the check's SiO₂ on multilayer MoS₂, the insulator's conduction edge over the channel's valence edge is 0.97 eV above one group's measured value. Nitrogen moves the valence edge, and this design may miss by another amount.", "this_stack": {"electron_barrier_ev": 3.377, "hole_barrier_ev": 0.781, "r2scan_gap_at_one_k_point_ev": 0.01}, "mean_of_all_stacks": {"electron_barrier_ev": 2.548, "hole_barrier_ev": 1.61, "percent_with_a_gap": 68.75}, "partly_crystallised": false, "strongest_bragg_peak_of_the_cations": 0.201, "closest_pair_across_without_hydrogen": {"atoms": "S–Si", "angstrom": 2.69}, "hydrogens_on_no_anion": 0, "quench_ps": 14.1, "structure_from_learned_potential": {"lattice_angstrom": [[11.0, 0.0, 0.0], [-5.5, 9.526, 0.0], [0.0, 0.0, 26.165]], "sites_fractional": [["Mo", 0.1616, 0.6499, 0.0538], ["S", 0.8289, 0.3182, 0.9939], ["S", 0.8275, 0.3173, 0.1119], ["Mo", 0.3277, 0.9832, 0.0535], ["S", 0.9957, 0.6506, 0.9945], ["S", 0.9963, 0.6505, 0.1135], ["Mo", 0.1589, 0.1481, 0.0549], ["S", 0.8284, 0.8165, 0.9946], ["S", 0.8288, 0.818, 0.1135], ["Mo", 0.3268, 0.4837, 0.0544], ["S", 0.995, 0.15, 0.9945], ["S", 0.9926, 0.1496, 0.1138], ["Mo", 0.4937, 0.8165, 0.0519], ["S", 0.1614, 0.4834, 0.9946], ["S", 0.1605, 0.4835, 0.1136], ["Mo", 0.4949, 0.3168, 0.0549], ["S", 0.1608, 0.9836, 0.9947], ["S", 0.1614, 0.9824, 0.1136], ["Mo", 0.6619, 0.6506, 0.0543], ["S", 0.3256, 0.3154, 0.9965], ["S", 0.3265, 0.3168, 0.114], ["Mo", 0.8285, 0.9837, 0.0535], ["S", 0.4944, 0.648, 0.9941], ["S", 0.4943, 0.6522, 0.1128], ["Mo", 0.661, 0.1495, 0.0526], ["S", 0.3273, 0.8177, 0.9933], ["S", 0.3293, 0.8174, 0.1125], ["Mo", 0.8295, 0.4846, 0.0539], ["S", 0.4934, 0.1499, 0.9942], ["S", 0.4948, 0.1489, 0.1132], ["Mo", 0.9953, 0.8165, 0.0541], ["S", 0.6626, 0.4843, 0.9957], ["S", 0.6629, 0.4847, 0.114], ["Mo", 0.9943, 0.3163, 0.0539], ["S", 0.6606, 0.9838, 0.9925], ["S", 0.6591, 0.9799, 0.1107], ["N", 0.6627, 0.6697, 0.512], ["O", 0.1758, 0.7066, 0.2501], ["Si", 0.5289, 0.5021, 0.5108], ["Si", 0.8091, 0.2923, 0.2458], ["O", 0.0393, 0.3533, 0.7716], ["Si", 0.6352, 0.5214, 0.6983], ["O", 0.3459, 0.9148, 0.8617], ["Si", 0.1251, 0.1184, 0.3849], ["N", 0.6812, 0.7827, 0.3287], ["O", 0.6044, 0.3603, 0.7011], ["O", 0.0025, 0.0776, 0.6648], ["Si", 0.3078, 0.813, 0.3721], ["N", 0.4201, 0.2967, 0.2614], ["Mg", 0.3452, 0.7964, 0.7508], ["N", 0.2279, 0.2763, 0.4147], ["Si", 0.5119, 0.9975, 0.8864], ["N", 0.2571, 0.0985, 0.6911], ["Si", 0.6696, 0.049, 0.7293], ["O", 0.4156, 0.1565, 0.5953], ["Si", 0.7414, 0.0394, 0.2536], ["Mg", 0.3705, 0.5286, 0.6872], ["O", 0.1962, 0.6494, 0.6109], ["Si", 0.2584, 0.9807, 0.8311], ["O", 0.2375, 0.8362, 0.6891], ["Si", 0.2423, 0.1759, 0.2754], ["O", 0.8979, 0.3934, 0.613], ["O", 0.5918, 0.897, 0.7642], ["N", 0.4311, 0.9141, 0.6138], ["N", 0.8967, 0.44, 0.8128], ["O", 0.0317, 0.6146, 0.7348], ["N", 0.9161, 0.6642, 0.2409], ["Mg", 0.3674, 0.8239, 0.2718], ["N", 0.1375, 0.2566, 0.281], ["O", 0.4344, 0.5149, 0.3305], ["Si", 0.1632, 0.2992, 0.7648], ["O", 0.5696, 0.3628, 0.8085], ["O", 0.6856, 0.3285, 0.2593], ["O", 0.6609, 0.9817, 0.3735], ["Si", 0.0434, 0.5188, 0.7792], ["O", 0.3744, 0.7097, 0.6888], ["O", 0.6577, 0.1581, 0.6032], ["Si", 0.2202, 0.3961, 0.4554], ["N", 0.3661, 0.0763, 0.4218], ["O", 0.9511, 0.6856, 0.551], ["Si", 0.8233, 0.2525, 0.5828], ["N", 0.7786, 0.8958, 0.4493], ["Si", 0.9977, 0.9575, 0.7887], ["Mg", 0.8082, 0.7011, 0.6035], ["Si", 0.5025, 0.2594, 0.856], ["N", 0.944, 0.067, 0.3564], ["O", 0.589, 0.6311, 0.4096], ["N", 0.3245, 0.9358, 0.3278], ["N", 0.7497, 0.1495, 0.2041], ["Si", 0.6663, 0.8702, 0.8146], ["N", 0.72, 0.0089, 0.6716], ["N", 0.2154, 0.3287, 0.7039], ["O", 0.3804, 0.4815, 0.4843], ["Si", 0.3031, 0.7667, 0.6468], ["Mg", 0.3975, 0.258, 0.4496], ["O", 0.2852, 0.9446, 0.7721], ["O", 0.0743, 0.1273, 0.7788], ["Si", 0.1743, 0.1842, 0.6686], ["O", 0.9418, 0.6899, 0.6542], ["Si", 0.986, 0.2212, 0.3175], ["O", 0.6468, 0.5843, 0.6436], ["O", 0.1969, 0.9079, 0.5772], ["O", 0.5211, 0.543, 0.7307], ["Si", 0.5736, 0.348, 0.2957], ["N", 0.8375, 0.1939, 0.2899], ["Si", 0.8553, 0.8964, 0.3151], ["O", 0.8038, 0.8787, 0.6036], ["Mg", 0.4631, 0.1889, 0.6734], ["Si", 0.3491, 0.2528, 0.57], ["Si", 0.7251, 0.7215, 0.4497], ["Si", 0.923, 0.3009, 0.4732], ["Si", 0.1962, 0.9445, 0.7177], ["O", 0.072, 0.997, 0.4266], ["N", 0.2325, 0.12, 0.3376], ["Mg", 0.7875, 0.4912, 0.4676], ["Mg", 0.7182, 0.3749, 0.764], ["O", 0.4195, 0.0014, 0.5161], ["Si", 0.3664, 0.9942, 0.5738], ["Si", 0.5894, 0.0242, 0.6404], ["O", 0.9556, 0.4314, 0.2262], ["Si", 0.5757, 0.8588, 0.3297], ["O", 0.1435, 0.7215, 0.3867], ["O", 0.3771, 0.844, 0.4335], ["O", 0.5769, 0.1645, 0.8695], ["Si", 0.3308, 0.9481, 0.4628], ["N", 0.9397, 0.8064, 0.3269], ["O", 0.2811, 0.4058, 0.8042], ["O", 0.9068, 0.2022, 0.8542], ["O", 0.8472, 0.9694, 0.2604], ["Si", 0.856, 0.6303, 0.3047], ["O", 0.841, 0.6739, 0.436], ["Si", 0.8579, 0.0238, 0.6336], ["Mg", 0.7976, 0.8855, 0.5287], ["O", 0.2159, 0.6148, 0.7932], ["O", 0.0908, 0.9331, 0.8347], ["Mg", 0.0239, 0.8059, 0.4042], ["Mg", 0.4278, 0.6803, 0.4217], ["Si", 0.593, 0.6069, 0.3445], ["Mg", 0.2508, 0.421, 0.3524], ["O", 0.5038, 0.3661, 0.8992], ["Si", 0.9412, 0.6913, 0.715], ["O", 0.5167, 0.2361, 0.3432], ["O", 0.3382, 0.1449, 0.8444], ["N", 0.5773, 0.9232, 0.2707], ["O", 0.9993, 0.9384, 0.5282], ["O", 0.8149, 0.2726, 0.5216], ["O", 0.0508, 0.3588, 0.3523], ["Mg", 0.1231, 0.8706, 0.2775], ["O", 0.7808, 0.5938, 0.7364], ["Mg", 0.0034, 0.5893, 0.6059], ["N", 0.7487, 0.1872, 0.7658], ["O", 0.2867, 0.1891, 0.5152], ["Si", 0.3673, 0.0893, 0.3574], ["O", 0.6245, 0.946, 0.8608], ["O", 0.8293, 0.9068, 0.804], ["N", 0.0207, 0.8628, 0.7389], ["Si", 0.7996, 0.0206, 0.4074], ["Mg", 0.4825, 0.483, 0.8005], ["Mg", 0.0935, 0.1158, 0.4897], ["O", 0.5792, 0.4083, 0.4767], ["O", 0.8798, 0.1387, 0.589], ["O", 0.237, 0.5242, 0.4189], ["O", 0.5371, 0.056, 0.6982], ["Mg", 0.0349, 0.5142, 0.3815], ["O", 0.1615, 0.8498, 0.4813], ["Si", 0.013, 0.5829, 0.2567], ["N", 0.6768, 0.5244, 0.3184], ["O", 0.9216, 0.4341, 0.4453], ["O", 0.2338, 0.2411, 0.6107], ["O", 0.5745, 0.6987, 0.8304], ["N", 0.9485, 0.5485, 0.3175], ["Si", 0.8798, 0.2783, 0.806], ["N", 0.4061, 0.7475, 0.3473], ["O", 0.8383, 0.1648, 0.4356], ["N", 0.0741, 0.3068, 0.4905], ["Si", 0.0714, 0.8424, 0.5333], ["O", 0.182, 0.0412, 0.2394], ["O", 0.4716, 0.416, 0.5656], ["H", 0.8702, 0.6668, 0.208], ["H", 0.4357, 0.3281, 0.2244], ["H", 0.1393, 0.3109, 0.2492], ["H", 0.6646, 0.1203, 0.1819], ["H", 0.5525, 0.692, 0.8666], ["H", 0.825, 0.1268, 0.8703], ["H", 0.2506, 0.549, 0.8037], ["H", 0.4377, 0.3287, 0.9272]]}, "structure_after_r2scan": {"lattice_angstrom": [[11.0, 0.0, 0.0], [-5.5, 9.526, 0.0], [0.0, 0.0, 26.165]], "sites_fractional": [["Mo", 0.1275, 0.6594, 0.0445], ["S", 0.7954, 0.3276, 0.9842], ["S", 0.7934, 0.3255, 0.1035], ["Mo", 0.2932, 0.9921, 0.0449], ["S", 0.9608, 0.6597, 0.9848], ["S", 0.9617, 0.6597, 0.1043], ["Mo", 0.1268, 0.1584, 0.0449], ["S", 0.7947, 0.8261, 0.9843], ["S", 0.7947, 0.8282, 0.104], ["Mo", 0.2937, 0.4935, 0.0442], ["S", 0.9615, 0.1596, 0.9844], ["S", 0.959, 0.1579, 0.1042], ["Mo", 0.4597, 0.8264, 0.0422], ["S", 0.1266, 0.4924, 0.9846], ["S", 0.1272, 0.4924, 0.1041], ["Mo", 0.4615, 0.3271, 0.0453], ["S", 0.1271, 0.9925, 0.985], ["S", 0.1268, 0.9921, 0.1048], ["Mo", 0.6282, 0.661, 0.0444], ["S", 0.2932, 0.3255, 0.9859], ["S", 0.294, 0.3271, 0.1045], ["Mo", 0.7937, 0.9932, 0.0437], ["S", 0.461, 0.6581, 0.9835], ["S", 0.4607, 0.6615, 0.1032], ["Mo", 0.6265, 0.1593, 0.043], ["S", 0.2928, 0.8268, 0.984], ["S", 0.2957, 0.8257, 0.1039], ["Mo", 0.7947, 0.4933, 0.0446], ["S", 0.4577, 0.1589, 0.9853], ["S", 0.4618, 0.159, 0.1045], ["Mo", 0.9612, 0.8263, 0.0446], ["S", 0.6292, 0.4943, 0.9859], ["S", 0.6287, 0.4948, 0.1047], ["Mo", 0.9605, 0.3252, 0.0444], ["S", 0.6209, 0.9941, 0.9806], ["S", 0.6248, 0.9905, 0.1016], ["N", 0.676, 0.6688, 0.5184], ["O", 0.186, 0.7133, 0.2504], ["Si", 0.5445, 0.4987, 0.5145], ["Si", 0.8218, 0.294, 0.2469], ["O", 0.04, 0.3425, 0.7689], ["Si", 0.6292, 0.5156, 0.7082], ["O", 0.3536, 0.9125, 0.8631], ["Si", 0.137, 0.1197, 0.3876], ["N", 0.6943, 0.7834, 0.3314], ["O", 0.6066, 0.3577, 0.7041], ["O", 0.0109, 0.0799, 0.6676], ["Si", 0.3205, 0.8136, 0.373], ["N", 0.4358, 0.2991, 0.2633], ["Mg", 0.3483, 0.7857, 0.7508], ["N", 0.2399, 0.2771, 0.4167], ["Si", 0.5176, 0.9957, 0.8874], ["N", 0.2613, 0.0903, 0.693], ["Si", 0.6716, 0.0406, 0.7315], ["O", 0.4194, 0.145, 0.598], ["Si", 0.7563, 0.043, 0.2553], ["Mg", 0.4011, 0.5307, 0.6871], ["O", 0.1949, 0.6389, 0.6128], ["Si", 0.2612, 0.9709, 0.8308], ["O", 0.2372, 0.824, 0.6897], ["Si", 0.2578, 0.1821, 0.2779], ["O", 0.9021, 0.381, 0.6165], ["O", 0.595, 0.8889, 0.7668], ["N", 0.4344, 0.9031, 0.6153], ["N", 0.9032, 0.4311, 0.8137], ["O", 0.0262, 0.6003, 0.7325], ["N", 0.9135, 0.6522, 0.2415], ["Mg", 0.3813, 0.8268, 0.2728], ["N", 0.1543, 0.2637, 0.2858], ["O", 0.4497, 0.5114, 0.3366], ["Si", 0.1698, 0.2939, 0.7659], ["O", 0.5809, 0.356, 0.8099], ["O", 0.6993, 0.3311, 0.2615], ["O", 0.6716, 0.9817, 0.3757], ["Si", 0.0448, 0.5082, 0.7771], ["O", 0.3812, 0.7024, 0.6894], ["O", 0.6625, 0.1471, 0.6044], ["Si", 0.2355, 0.3963, 0.4589], ["N", 0.3801, 0.0793, 0.4244], ["O", 0.9599, 0.6641, 0.5449], ["Si", 0.8284, 0.242, 0.5847], ["N", 0.7854, 0.8997, 0.4546], ["Si", 0.001, 0.9506, 0.789], ["Mg", 0.7714, 0.6792, 0.6076], ["Si", 0.5021, 0.2531, 0.8556], ["N", 0.9558, 0.0687, 0.3591], ["O", 0.6041, 0.6363, 0.4144], ["N", 0.3414, 0.941, 0.3298], ["N", 0.7633, 0.1515, 0.2052], ["Si", 0.6717, 0.8675, 0.8179], ["N", 0.7247, 0.0027, 0.6743], ["N", 0.2322, 0.3279, 0.7063], ["O", 0.3944, 0.4729, 0.4882], ["Si", 0.3056, 0.7554, 0.6478], ["Mg", 0.4168, 0.2637, 0.4525], ["O", 0.286, 0.9307, 0.7727], ["O", 0.0787, 0.1205, 0.7795], ["Si", 0.1841, 0.1822, 0.6707], ["O", 0.9209, 0.6692, 0.6534], ["Si", 0.9986, 0.2252, 0.3211], ["O", 0.6114, 0.5786, 0.6552], ["O", 0.1993, 0.8931, 0.5779], ["O", 0.5224, 0.5361, 0.7446], ["Si", 0.5887, 0.3519, 0.2984], ["N", 0.8522, 0.1975, 0.2913], ["Si", 0.8684, 0.9003, 0.3178], ["O", 0.8093, 0.8708, 0.6087], ["Mg", 0.4679, 0.1832, 0.6765], ["Si", 0.3606, 0.2474, 0.5724], ["Si", 0.7386, 0.7265, 0.4552], ["Si", 0.9361, 0.3023, 0.4759], ["Si", 0.1978, 0.9342, 0.7179], ["O", 0.0824, 0.9985, 0.4292], ["N", 0.2455, 0.1199, 0.3402], ["Mg", 0.8255, 0.5179, 0.482], ["Mg", 0.7262, 0.3685, 0.7652], ["O", 0.4262, 0.995, 0.5183], ["Si", 0.3693, 0.9831, 0.5756], ["Si", 0.5924, 0.0148, 0.6423], ["O", 0.9688, 0.4343, 0.2279], ["Si", 0.5886, 0.8597, 0.3314], ["O", 0.1541, 0.7232, 0.3857], ["O", 0.3858, 0.8432, 0.4343], ["O", 0.5773, 0.1645, 0.8766], ["Si", 0.3412, 0.948, 0.4643], ["N", 0.9547, 0.8107, 0.3279], ["O", 0.2754, 0.3965, 0.8093], ["O", 0.915, 0.1885, 0.8521], ["O", 0.8598, 0.9711, 0.2628], ["Si", 0.8675, 0.6366, 0.3061], ["O", 0.8572, 0.6837, 0.4408], ["Si", 0.8642, 0.018, 0.6373], ["Mg", 0.809, 0.8917, 0.534], ["O", 0.2163, 0.6048, 0.7914], ["O", 0.0941, 0.9243, 0.8349], ["Mg", 0.0369, 0.8092, 0.4074], ["Mg", 0.4426, 0.6851, 0.4234], ["Si", 0.6085, 0.6089, 0.3495], ["Mg", 0.2632, 0.4255, 0.3553], ["O", 0.4801, 0.3673, 0.8903], ["Si", 0.9381, 0.682, 0.7144], ["O", 0.532, 0.2415, 0.3465], ["O", 0.3413, 0.1363, 0.8418], ["N", 0.5919, 0.9255, 0.2723], ["O", 0.0053, 0.9268, 0.5309], ["O", 0.8256, 0.2667, 0.5239], ["O", 0.0622, 0.3638, 0.3553], ["Mg", 0.1476, 0.8859, 0.2849], ["O", 0.7826, 0.5907, 0.7404], ["Mg", 0.0019, 0.5775, 0.6071], ["N", 0.7491, 0.1796, 0.7677], ["O", 0.2989, 0.1862, 0.5173], ["Si", 0.3845, 0.0946, 0.3604], ["O", 0.6262, 0.9461, 0.8624], ["O", 0.8334, 0.902, 0.8059], ["N", 0.0218, 0.8536, 0.7385], ["Si", 0.8096, 0.0226, 0.4109], ["Mg", 0.478, 0.4714, 0.8132], ["Mg", 0.1035, 0.1093, 0.4939], ["O", 0.6023, 0.4123, 0.4807], ["O", 0.8817, 0.1249, 0.5899], ["O", 0.2531, 0.5266, 0.4236], ["O", 0.5395, 0.0476, 0.7001], ["Mg", 0.0445, 0.5147, 0.3857], ["O", 0.1705, 0.8477, 0.4808], ["Si", 0.0243, 0.5877, 0.256], ["N", 0.6922, 0.5273, 0.3222], ["O", 0.9418, 0.4424, 0.4515], ["O", 0.2448, 0.2375, 0.6126], ["O", 0.5816, 0.6994, 0.8377], ["N", 0.9647, 0.5565, 0.3185], ["Si", 0.8857, 0.2698, 0.8059], ["N", 0.4173, 0.7468, 0.3479], ["O", 0.8535, 0.1723, 0.4356], ["N", 0.0867, 0.3038, 0.4932], ["Si", 0.076, 0.829, 0.533], ["O", 0.1951, 0.0469, 0.2419], ["O", 0.4893, 0.4095, 0.5692], ["H", 0.887, 0.6858, 0.2099], ["H", 0.4528, 0.301, 0.2251], ["H", 0.1613, 0.3248, 0.2553], ["H", 0.6812, 0.1209, 0.1812], ["H", 0.5683, 0.6984, 0.8744], ["H", 0.8648, 0.173, 0.8839], ["H", 0.2504, 0.5385, 0.8032], ["H", 0.4011, 0.3313, 0.9138]]}, "definitions": "The barrier for holes is the channel's valence edge less the insulator's, and that for electrons is the insulator's conduction edge less the channel's. By our own rule, the glass's valence edge passes over one filled level for every 20 anions, which in oxides usually puts it 0.2 to 0.7 eV under the highest, and with nitrogen can put it further. Its conduction edge passes over up to as many empty levels that are spread over fewer than ten atoms.", "run_times": ["r²SCAN and HSE06 on the channel in our DFT code, 2 runs (3 to 12 atoms): 8 to 30 s each on 16 vCPUs (AMD EPYC, Intel Xeon).", "melt, quench and vibrations of the glass with PET-MAD, 6 runs (124 atoms): 2,067 to 3,829 s each on 4 vCPUs (AMD EPYC).", "r²SCAN relaxation of the glass in our DFT code, 6 runs (124 atoms): 126 to 551 s each on 16 vCPUs (AMD EPYC, Intel Xeon).", "levels of the glass in our DFT code, once with HSE06 and twice with dielectric-dependent PBE0, 6 runs (124 atoms): 183 to 362 s each on 16 vCPUs (AMD EPYC, Intel Xeon).", "melt and quench of the film with PET-MAD, 16 runs (150 atoms): 918 to 3,457 s each on 4 vCPUs (AMD EPYC, Intel Xeon).", "relaxation of the sheet on the film with PET-MAD and D3, 16 runs (186 atoms): 494 to 1,458 s each on 4 vCPUs (AMD EPYC).", "r²SCAN+rVV10 relaxation of the stack in our DFT code, 16 runs (186 atoms): 57 to 361 s each on 16 vCPUs (AMD EPYC, Intel Xeon)."]}